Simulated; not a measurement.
{"formula": "CuU3O10", "space_group": "P-1", "property": "electric field gradients and quadrupole couplings", "method": {"name": "r²SCAN+U (U = 3 eV on Cu)", "program": "dft", "known_error": "In our tests on 74 crystals, none a known magnet or with a U, 83 quadrupole couplings lay typically 10% from the measured ones, but small ones can be far off, and in four salts with nearly degenerate d orbitals Fe's Mössbauer splittings were mostly 1.6 to 3 times too large."}, "notes": ["The gradients are for atoms at rest. Vzz is the tensor's principal value of largest size. A coupling is the size of eQVzz/h, for the isotope's tabulated quadrupole moment Q (Stone, IAEA, INDC(NDS)-0833, 2021). A site's number counts its element's sites in the structure's order.", "Spin–orbit coupling is left out, which can move the gradients at and beside U. In our tests it moved some heavy elements' by next to nothing, and Bi's in Bi₂Se₃ by over half.", "The gradients are those of the magnetic state, whose order, uneven filling of the orbitals or slight distortion can give a site a gradient or an asymmetry that the structure's symmetry forbids. Where it makes a site's atoms differ, the largest is given. An NQR line leaves out the hyperfine field of that order, which would split it.", "The remaining notes are on the crystal's structure and ground state.", "In our tests on ten oxides and oxychlorides of divalent Cu, the gap in r²SCAN with a U missed measured ones by 0.4 eV on average, and was from 1.0 too narrow to 0.4 too wide.", "With spin–orbit coupling a gap in r²SCAN+U is usually too narrow, so it needn't be nearer the real one than the gap without.", "r²SCAN+U can choose the wrong magnetic order, or give one to a crystal that really has none."], "caution": "Some of these results are doubtful; see the notes after them.", "structure": {"cell": {"a": 5.609, "b": 5.625, "c": 7.596, "alpha": 70.97, "beta": 70, "gamma": 70.7}, "sites": [["Cu", "1a", 0, 0, 0], ["U", "1b", 0, 0, 0.5], ["U", "2i", 0.4553, 0.5437, 0.7699], ["O", "2i", 0.0832, 0.9265, 0.7479], ["O", "2i", 0.2392, 0.3293, 0.8616], ["O", "2i", 0.2911, 0.6875, 0.4681], ["O", "2i", 0.3136, 0.2356, 0.352], ["O", "2i", 0.3073, 0.7011, 0.0356]], "relaxed_in": "r²SCAN+U (U = 3 eV on Cu)", "starting_structure": "a calculated one from the Materials Project"}, "values": {"sites": {"Cu": {"Vzz_1e21_V_per_m2": -19.2, "asymmetry": 0.13, "Vzz_axis": "at 90° to its shortest bond (to O)", "isotope": "63Cu", "quadrupole_coupling_size_MHz": 102, "highest_NQR_line_MHz": 51.3}, "U1": {"Vzz_1e21_V_per_m2": null}, "U2": {"Vzz_1e21_V_per_m2": null}, "O1": {"Vzz_1e21_V_per_m2": 3.85, "asymmetry": 0.46, "isotope": "17O", "quadrupole_coupling_size_MHz": 2.38, "highest_NQR_line_MHz": 0.688}, "O2": {"Vzz_1e21_V_per_m2": 2.56, "asymmetry": 0.11, "isotope": "17O", "quadrupole_coupling_size_MHz": 1.59, "highest_NQR_line_MHz": 0.475}, "O3": {"Vzz_1e21_V_per_m2": -2.4, "asymmetry": 0.79, "isotope": "17O", "quadrupole_coupling_size_MHz": 1.48, "highest_NQR_line_MHz": 0.406}, "O4": {"Vzz_1e21_V_per_m2": 3.48, "asymmetry": 0.13, "isotope": "17O", "quadrupole_coupling_size_MHz": 2.16, "highest_NQR_line_MHz": 0.645}, "O5": {"Vzz_1e21_V_per_m2": -4.86, "asymmetry": 0.95, "isotope": "17O", "quadrupole_coupling_size_MHz": 3.01, "highest_NQR_line_MHz": 0.802}}}, "ground_state": {"method": "r²SCAN+U", "program": "dft", "energy_above_hull_meV_per_atom": 0, "magnetic_order": "antiferromagnetic"}, "notes_on_the_results": {"notes": ["In 10²¹ V/m², Vzz comes out as −28.1 (asymmetry 0.70) at U1 and +47.2 (asymmetry 0.50) at U2. That isn't given as a value, since the f shell may be partly filled, and this calculation can't be relied on for which of its orbitals are filled.", "By Löwdin's projections, Cu's d orbitals hold 9.22 electrons, and dxy + dx²−y² − (dxz + dyz)/2 − dz² is −0.68, with z along the axis of Vzz. These counts move charge from anions to cations, so they compare only between sites with like neighbours, and to about 0.03 electron. A positive imbalance makes Vzz more positive, but uneven p orbitals, which aren't counted, often outweigh it.", "Where the asymmetry is near 1, Vzz's sign and axis say little.", "The remaining notes are on the crystal's structure and ground state.", "The electrons with a U may settle in several states, and this is the lowest that a search found in this cell."]}, "run_times": {"this_property": ["r²SCAN+U single point with electric field gradients (28 atoms, 112 k-points, spin-polarised): 2.2 min on 16 vCPUs (AMD EPYC).", "r²SCAN+U single point (28 atoms, 112 k-points, spin-polarised): 1.9 min on 16 vCPUs (AMD EPYC).", "Together these used 67 vCPU-minutes."]}}